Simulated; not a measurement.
{"formula": "Pt5Ga", "space_group": "Cmmm", "property": "Bader charges", "method": {"name": "r²SCAN, with Bader's analysis of the density", "program": "our DFT code", "known_error": "In our tests on over 100 crystals, our DFT code's and VASP's mean charges of an element differed by 0.01 e in the median, and by about 0.3 e at most, in perchlorates, where our DFT code's match a calculation with all the electrons."}, "notes": ["Sites are numbered by element in the order of the structure's list, and are given only where an element's atoms differ by 0.05 e or more.", "A Bader charge is not an oxidation state: in a salt it's usually smaller, and in an alloy it also counts how the atoms share the space.", "Our own script averages the atoms' charges, and gives any maximum of the density on a bond between two like atoms of a non-metal or metalloid to those atoms.", "Electrons between the atoms, as in an electride, count as an atom's unless the density has a maximum there.", "The values leave out spin–orbit coupling."], "structure": {"cell": {"a": 3.946, "b": 11.691, "c": 3.917}, "sites": [["Pt", "2a", 0, 0, 0], ["Pt", "4i", 0, 0.3339, 0], ["Pt", "4j", 0, 0.16, 0.5], ["Ga", "2c", 0.5, 0, 0.5]], "relaxed_in": "r²SCAN", "starting_structure": "a calculated one from the Alexandria database"}, "values": {"mean_charges_e": {"Pt": -0.21, "Ga": 1.04}, "charges_of_unlike_sites_e": {"Pt1": -0.27, "Pt2": -0.19, "Pt3": -0.19}, "mean_basin_volumes_Å3": {"Pt": 16.1, "Ga": 10.0}}, "ground_state": {"method": "r²SCAN", "program": "our DFT code", "energy_above_hull_meV_per_atom": 21, "magnetic_order": "none"}, "run_times": {"this_property": ["Our DFT code, r²SCAN single point with Bader charges (6 atoms, 972 k-points): 26 s on 4 vCPUs (AMD EPYC)."]}}